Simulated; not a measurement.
{"property": "formation energy and charge levels of a defect in a 2D semiconductor or insulator", "host": "monolayer ZrS₂ (1T)", "formula": "ZrS2", "defect": "Sb on a site of Zr", "symbol": "Sb_Zr", "series": ["Atoms on a site of Zr, in monolayer ZrS₂, with what is put in changing", "Monolayers with Sb on the site of a cation, with the host changing"], "method": "Plane-wave PAW DFT in our DFT code, on a free-standing monolayer that repeats only in its plane, with no symmetry and no vibrations. r²SCAN+rVV10 made 39 rough relaxations in a cell of 36 sites at one k-point, from different sites, remade bonds, random moves and net spins, and from the lowest neutral shapes among 120 relaxations in a learned potential. The search had no starts from the learned potential PET-MAD. In 3,051 other cases its starts gave a neutral form over 0.1 eV (4% of a typical gap) below the other first starts' in 1.0%, and such a form of another defect in 2.4%. That test covered only neutral states. r²SCAN+rVV10 relaxed the lowest few at each charge in the main cell of 108 sites at Γ, and HSE06, which has no dispersion here, relaxed the lowest few of those, and each charge's shape at the next. r²SCAN+rVV10 also tried HSE06's lowest. rev-vdW-DF2 relaxed only r²SCAN+rVV10's lowest, or failing that HSE06's. Each of these three functionals has its own lattice, which is held. Forces were brought under 0.025 eV/Å. The charges from −2 to +2 were tried. The screened hybrid is a single point on HSE06's structure. It is r²SCAN with a share of exact exchange that follows the sheet's calculated screening, from 9% at short range to 100% at long range. Spin–orbit coupling is only in the values that name it, which are single points with any moment along the normal. Each listed charge's lowest state in the main cell was tested by our DFT code's search for lower electronic states. A charged cell is corrected to a lone defect by our own form of the dielectric-slab correction (after Komsa and others, Phys. Rev. X 4, 031044), with r²SCAN+rVV10's static polarisabilities and the far atoms' potentials.", "lab_check_and_known_error": "This kind missed its lab check for levels, sites and ionisation energies, and passed it for the type of doping. The levels were measured by tunnelling in Mo and W dichalcogenides on substrates, while these sheets are free, and are themselves uncertain by 0.1 to 0.35 eV. With spin–orbit shifts added, HSE06's one-electron levels missed 21 measured depths by 0.30 eV on average (14% of the gap, against a mark of 10%), mostly by being shallower, and ordered 87% of clearly different pairs rightly. Its charge transition levels missed 12 by 0.29 eV (15%), the screened hybrid's by 0.27 (14%), and both ordered only 55% rightly. HSE06 had the measured type of doping in 24 of 26 cases, and the site, shape or spin in 10 of 14, some of them measured on thicker crystals, and two hosts' ionisation energies missed by 3% on average. Before doubtful measurements were set aside those were 25 of 29, 10 of 15 and, for three hosts, 6%. No formation energy was checked against a measurement. In r²SCAN+rVV10, and mostly in Mo and W dichalcogenides, a cell about twice as large moved formation energies and levels by 0.02 eV on average (under 1% of the mean energy or gap), though a shallow carrier's can move by 0.2. In that functional VASP repeated 49 formation energies to 0.02 eV on average (0.7% of their mean size), and 99 levels to under 0.01 eV (0.3% of the gap). In 59 cases from across this kind, a search with three times the starts found an HSE06 state that was over 0.1 eV lower (4% of a typical gap) at 10 of 195 charges, by up to 0.85 eV, though at none in a Mo or W dichalcogenide.", "definitions": "A defect counts as named while its guests stay near their sites and no other atom leaves its own by most of a bond. Other defects of the same atoms, such as swaps, weren't searched in full. Charge transition levels are thermodynamic, between the lowest shapes and spins found at each charge, and include the weakly screened energy of charging a sheet in vacuum. Of the band gaps, only the screened hybrid's and G₀W₀'s have that energy too, so a level just beyond another method's edge (a negative depth) can be inside a free sheet's gap. The screened hybrid's depths can be a few tenths of an eV too large, as its gap is mostly wider than G₀W₀'s and lacks spin–orbit coupling. A substrate or a dielectric would narrow the gap, and make donors and acceptors shallower. A carrier spreads over the cell if its mean weight on the outer half of the atoms is over 60% of that on all. A charge that is only such a carrier isn't counted, and a method that doesn't hold a charge has no value for its levels. A defect that is positive at mid-gap acts as a donor, and one that is negative as an acceptor, while a neutral one may still be a deep trap. There two charges are given where a level lies within 0.1 eV, and a neutral defect's spread carrier counts as given up. The screening length is 2π times the in-plane polarisability. One-electron levels are Kohn–Sham eigenvalues above that method's valence band, aligned by the far atoms with no charge correction. They're among the ten bands on either side of the last filled one, less those that spread over the cell. Without spin or spin–orbit coupling each holds two electrons. HSE06's solid reservoirs have r²SCAN+rVV10's cells, which are scaled to its own minimum unless they hold layers, chains or molecules. In a limit that is rich in one of the host's elements, the monolayer sets the other's, and no further compound is considered. A method in which the monolayer is unstable against its elements has no such limits. Heights count from the bent sheet, and nearest atoms are in Å from the defect's middle, with z along the normal. Moments are Hirshfeld's. A small v is a vacancy.", "notes": ["At the charge +2, r²SCAN+rVV10 didn't hold a further hole at the defect.", "At the charge -2, r²SCAN+rVV10 didn't hold a further electron at the defect."], "host_values": {"lattice_constants_Å": {"HSE06": [3.678], "r²SCAN+rVV10": [3.678], "rev-vdW-DF2": [3.664]}, "bonds_in_HSE06_Å": {"Zr–S": [2.56]}, "band_gap_eV": {"HSE06": 2.05, "screened hybrid": 2.86, "r²SCAN+rVV10": 1.54, "rev-vdW-DF2": 1.14, "r²SCAN+rVV10 with spin–orbit coupling": 1.49, "G₀W₀ from r²SCAN, on HSE06's structure": 2.77}, "valence_band_from_the_vacuum_eV": {"HSE06": -7.11, "screened hybrid": -7.51, "r²SCAN+rVV10": -6.8, "rev-vdW-DF2": -6.59, "r²SCAN+rVV10 with spin–orbit coupling": -6.76}, "static_screening_length_in_r²SCAN+rVV10_Å": 122.3, "carriers_trapped_by_the_perfect_sheet": {"about": "In the same cells and methods, the sheet with no defect was searched for a pair of holes or of electrons that traps itself, from joined atoms and broken bonds, and in HSE06 for a single carrier, from a few distortions. A positive depth means that they are lower trapped than in the band, and a negative one that the state is metastable. No barrier to trapping was calculated, and none of this was checked against a measurement.", "states": [{"carriers": "two holes", "structure_in_HSE06": "Of the host's atoms, these have drawn together: S–S from 3.68 to 2.08 Å. Of the host's atoms, these have drawn apart: S–Zr from 2.56 to 3.67 Å (×2). The sheet bends by 0.3 Å across the cell.", "transition": "(+2/0)", "above_the_valence_band_eV": {"HSE06": -0.04, "screened hybrid": 0.24, "r²SCAN+rVV10": -0.44}}]}, "formation_energy_eV_per_formula_unit": {"HSE06": -5.29, "r²SCAN+rVV10": -5.19, "rev-vdW-DF2": -4.7}}, "formation_energy_when_neutral_eV": {"from solid Sb (R-3m) and hcp Zr": {"HSE06": 5.25, "r²SCAN+rVV10": 5.17, "rev-vdW-DF2": 4.78}, "on the two limits": "They are lower bounds, since a guest's own compounds with the host's elements may form first, which can raise them by several eV.", "Zr-rich, with Sb from solid Sb (R-3m)": {"HSE06": 5.25, "r²SCAN+rVV10": 5.17, "rev-vdW-DF2": 4.78}, "S-rich, with Sb from solid Sb (R-3m)": {"HSE06": -0.04, "r²SCAN+rVV10": -0.02, "rev-vdW-DF2": 0.08}}, "charge_with_the_Fermi_level_at_mid_gap": {"HSE06": "0 or -1", "screened hybrid": "0 or -1", "r²SCAN+rVV10": "0 or -1", "rev-vdW-DF2": "-1"}, "charges_stable_within_the_gap": {"HSE06": [1, 0, -1], "screened hybrid": [1, 0, -1]}, "charge_transition_levels": [{"transition": "(+1/0)", "from_the_vacuum_eV": {"HSE06": -6.24, "screened hybrid": -6.27, "r²SCAN+rVV10": -6.29, "rev-vdW-DF2": -6.44, "r²SCAN+rVV10 with spin–orbit coupling": -6.29}, "above_the_valence_band_eV": {"HSE06": 0.87, "screened hybrid": 1.24, "r²SCAN+rVV10": 0.51, "rev-vdW-DF2": 0.15, "r²SCAN+rVV10 with spin–orbit coupling": 0.47}, "below_the_conduction_band_eV": {"HSE06": 1.19, "screened hybrid": 1.62, "r²SCAN+rVV10": 1.02, "rev-vdW-DF2": 0.98, "r²SCAN+rVV10 with spin–orbit coupling": 1.02}}, {"transition": "(0/-1)", "from_the_vacuum_eV": {"HSE06": -6.11, "screened hybrid": -6.12, "r²SCAN+rVV10": -6.08, "rev-vdW-DF2": -6.24, "r²SCAN+rVV10 with spin–orbit coupling": -6.08}, "above_the_valence_band_eV": {"HSE06": 1.0, "screened hybrid": 1.39, "r²SCAN+rVV10": 0.72, "rev-vdW-DF2": 0.35, "r²SCAN+rVV10 with spin–orbit coupling": 0.68}, "below_the_conduction_band_eV": {"HSE06": 1.06, "screened hybrid": 1.47, "r²SCAN+rVV10": 0.82, "rev-vdW-DF2": 0.79, "r²SCAN+rVV10 with spin–orbit coupling": 0.82}}], "agreement_of_the_methods": "HSE06, r²SCAN+rVV10 and rev-vdW-DF2 agree on the sign of the formation energy from the elements, and span 0.47 eV, or 9% of the largest. HSE06, screened hybrid, r²SCAN+rVV10 and rev-vdW-DF2 agree on its charge at mid-gap, though a level lies close to there. From the vacuum, the 4 functionals' (+1/0) levels span 0.20 eV, or 10% of HSE06's gap. From the vacuum, the 4 functionals' (0/-1) levels span 0.16 eV, or 8% of HSE06's gap.", "states": [{"charge": 1, "method": "HSE06", "net_spin_μB": 0, "structure": "One Sb lies on a site of Zr, with 6 S at 2.51 Å and 6 Zr at 3.73 Å.", "Bader_charges_e": ["Sb +1.82"], "one_electron_levels_in_the_gap_eV": {"HSE06": ["1.35: empty, 51% on S, 37% on Zr, 12% on Sb"], "r²SCAN+rVV10 with spin–orbit coupling": ["0.79 (×2): empty"]}, "charge_correction_eV": 0.43, "nearest_atoms": ["Sb 0.00 0.00 0.00", "S 1.79 1.03 -1.42", "S 0.00 -2.06 -1.42", "S -1.79 1.04 -1.42", "S 1.78 -1.03 1.43", "S -1.79 -1.03 1.42", "S 0.00 2.07 1.43", "Zr 1.86 -3.23 0.01", "Zr -1.87 3.23 0.00", "Zr 3.73 0.00 0.01", "Zr 1.86 3.24 0.01", "Zr -1.87 -3.23 0.00", "Zr -3.73 0.00 0.00"]}, {"charge": 0, "method": "HSE06", "net_spin_μB": 1, "structure": "One Sb lies on a site of Zr, with 6 S at 2.58 Å and 6 Zr at 3.71 Å.", "largest_moments_μB": ["Sb 0.15", "S 0.07", "S 0.07", "S 0.07", "S 0.07", "S 0.07", "S 0.07"], "Bader_charges_e": ["Sb +1.61"], "one_electron_levels_in_the_gap_eV": {"HSE06": ["0.68: up, filled, 58% on S, 28% on Zr, 15% on Sb", "1.17: down, empty, 54% on S, 32% on Zr, 14% on Sb"], "r²SCAN+rVV10 with spin–orbit coupling": ["0.47: filled", "0.67: empty"]}, "nearest_atoms": ["Sb 0.00 0.00 0.00", "S 0.00 -2.14 -1.43", "S 0.00 2.14 1.43", "S 1.86 1.07 -1.43", "S -1.86 -1.07 1.43", "S 1.85 -1.07 1.43", "S -1.85 1.07 -1.44", "Zr 1.85 -3.21 0.00", "Zr -1.85 3.21 0.00", "Zr 3.70 0.00 0.00", "Zr 1.85 3.21 0.00", "Zr -1.85 -3.21 0.00", "Zr -3.71 0.00 -0.01"]}, {"charge": -1, "method": "HSE06", "net_spin_μB": 0, "structure": "One Sb lies on a site of Zr, with 6 S at 2.67 Å and 6 Zr at 3.69 Å.", "Bader_charges_e": ["Sb +1.42"], "one_electron_levels_in_the_gap_eV": {"HSE06": ["0.47: filled, 60% on S, 25% on Zr, 15% on Sb"], "r²SCAN+rVV10 with spin–orbit coupling": ["0.35 (×2): filled"]}, "charge_correction_eV": 0.43, "nearest_atoms": ["Sb 0.00 0.00 0.01", "S 0.00 -2.23 -1.44", "S 1.93 1.12 -1.43", "S -1.94 1.12 -1.44", "S 1.94 -1.12 1.45", "S -1.95 -1.12 1.45", "S 0.00 2.25 1.45", "Zr 1.84 -3.19 0.01", "Zr -1.84 3.19 0.01", "Zr -1.85 -3.18 0.01", "Zr 3.68 0.01 0.01", "Zr 1.84 3.20 0.01", "Zr -3.69 0.01 0.00"]}], "run_times": ["r²SCAN+rVV10 single point in our DFT code (36 atoms): 11 s on 4 vCPUs (AMD EPYC).", "r²SCAN+rVV10 rough relaxations of the search, up to eight in turn, in our DFT code, 12 runs (36 atoms): 21 to 541 s each on 4 vCPUs (AMD EPYC 9755).", "relaxations with a learned potential, and not DFT (36 atoms): 7 s on one shared H100.", "r²SCAN+rVV10 single point in our DFT code, 5 runs (108 atoms): 29 to 122 s each on 16 vCPUs (AMD EPYC, AMD EPYC 9755).", "r²SCAN+rVV10 relaxation in our DFT code, 5 runs (108 atoms): 114 to 246 s each on 16 vCPUs (AMD EPYC 9755).", "HSE06 single point in our DFT code (108 atoms): 15 s on one H200.", "HSE06 relaxation in our DFT code, 5 runs (108 atoms): 12 to 30 s each on one H100.", "HSE06 search for a lower electronic state in our DFT code, 3 runs (108 atoms): 27 to 47 s each on one H100.", "r²SCAN+rVV10 search for a lower electronic state in our DFT code, 3 runs (108 atoms): 209 to 325 s each on 16 vCPUs (AMD EPYC 9755, Intel Xeon 6975P-C).", "screened hybrid single point in our DFT code (108 atoms): 24 s on one H100.", "screened hybrid single point with a search for a lower electronic state in our DFT code, 3 runs (108 atoms): 38 to 93 s each on one H100.", "rev-vdW-DF2 single point in our DFT code (108 atoms): 21 s on 16 vCPUs (AMD EPYC).", "rev-vdW-DF2 relaxation with a search for a lower electronic state in our DFT code, 3 runs (108 atoms): 128 to 287 s each on 16 vCPUs (AMD EPYC 9755, Intel Xeon Platinum 8488C).", "r²SCAN+rVV10 spin–orbit single point in our DFT code (108 atoms): 16 s on one H200.", "r²SCAN+rVV10 spin–orbit single point with a search for a lower electronic state in our DFT code, 3 runs (108 atoms): 17 to 29 s each on one H100."]}